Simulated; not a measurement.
{"material": "amorphous Ge₃₄Sb₂₃Te₂₂Se₂₁", "family": "selector and phase-change alloys", "design": {"base": "Ge", "second": "Te", "second_percent": 22, "third": "Sb", "third_percent": 23, "fourth": "Se", "fourth_percent": 21}, "nominal_atomic_percent": {"Ge": 34.0, "Sb": 23.0, "Se": 21.0, "Te": 22.0}, "method": "One cell of this glass, which learned potentials quenched from the melt and DFT then relaxed. One cell's values scatter about the glass's. The melts were cooled under a load, which was chosen to bring six trial glasses near their measured densities. So fast a quench leaves more disorder than a real glass has, and the composition may really crystallise or unmix. VASP then calculated the cells in r²SCAN+rVV10 at one k-point, without spin. A cell counts as relaxed if no force is over 0.15 eV/Å. A learned potential proposes how the ions follow a strain or a field, and directions in which it slides are pinned. That can leave one cell's modulus a fifth too high. The moduli are Voigt's averages, an upper bound. Neighbours are counted within 0.4 Å of the sum of their covalent radii but not across four-membered rings, and their means are over the atoms. The mean bond length averages each kind of bond's median. The formation energy is from the elements' crystals and molecules, whose runs had their own cutoff and k-meshes, with no correction. The electrons' responses are plain r²SCAN's. The spectrum is of independent electrons on a finer mesh, with the empty bands raised by HSE06's shift. Tauc's line is fitted where α is 100,000 to 400,000 per cm. The index is at 1550 nm, from that spectrum alone. The index leaves out the defects' absorption, below the Tauc gap or under 0.25 eV in r²SCAN. A nearly gapless cell's index can be a fifth from the others'.", "check_against_measurements": {"summary": "Against measurements on chalcogenide films and glasses, this method's mean error, and its root-mean-square error in a change, were: density 3% low and 4% (32 cases, and 1 with no value); Young's modulus 14% low and 20% (32 cases); index 7% high and 11% (18 cases); dielectric constant κ 4% high and 24% (8 cases, and 2 with no value); Tauc gap 22% low and 29% (27 cases). Over amorphous materials of all sorts, they were 1% high and 2% for 50 bond lengths, and 1% high and 13% for 53 coordination numbers. Between like materials the Tauc gap did no better than predicting no change. There were too few cases to judge dielectric constant κ. No formation energy or thermal conductivity was compared.", "properties": {"density": {"bar": "met", "least_change_taken_as_resolved": "10%"}, "Young's modulus": {"bar": "missed, with an error in a change of 20%, against a bar of 13% and 44% for predicting no change", "least_change_taken_as_resolved": "22%"}, "refractive index": {"bar": "missed, with an error in a change of 11%, against a bar of 3.5% and 22% for predicting no change", "least_change_taken_as_resolved": "13%"}, "mean bond length": {"bar": "missed, with an error in a change of 2.7% among films, against a bar of 2% and 22% for predicting no change", "least_change_taken_as_resolved": "4%"}, "mean coordination number": {"bar": "missed, with an error in a change of 13% (15% among films), against a bar of 10% and 69% for predicting no change", "least_change_taken_as_resolved": "17%"}}, "failed": {"Tauc gap, between like materials": "an error in a change of 29%, against a bar of 9% and 24% for predicting no change"}}, "atoms_in_the_cell": {"Ge": 35, "Sb": 24, "Se": 22, "Te": 23}, "density_g_per_cm3": 5.352, "youngs_modulus_gpa": 23.582, "mean_coordination": 2.885, "mean_bond_length_angstrom": 2.626, "formation_energy_ev_per_atom": -0.003, "static_dielectric_constant": 28.649, "refractive_index": 4.31, "tauc_gap_ev": 0.547, "bulk_modulus_gpa": 20.238, "shear_modulus_gpa": 9.03, "electronic_dielectric_constant": 16.167, "hse06_gap_between_levels_at_gamma_ev": 0.624, "failures": [], "structure_from_the_learned_potential": {"cubic_cell_side_angstrom": 14.617, "positions_angstrom": {"Ge": [[2.813, 9.963, 7.92], [5.298, 13.298, 0.243], [7.017, 11.952, 6.649], [6.13, 2.065, 4.892], [12.727, 3.967, 3.834], [13.053, 14.467, 11.609], [14.458, 0.521, 4.733], [3.488, 12.185, 1.655], [4.231, 9.549, 14.04], [0.526, 3.316, 7.199], [10.994, 11.407, 1.555], [9.513, 6.952, 3.398], [9.908, 12.644, 14.374], [5.005, 9.013, 8.468], [8.167, 6.098, 8.213], [14.224, 1.676, 12.788], [1.214, 3.116, 11.512], [1.051, 5.155, 10.089], [13.966, 10.139, 11.646], [13.505, 6.687, 12.327], [9.139, 14.605, 10.179], [6.924, 1.959, 12.339], [1.444, 0.255, 8.713], [3.307, 8.25, 3.259], [5.012, 13.171, 5.644], [5.542, 5.379, 3.794], [5.326, 7.415, 6.596], [4.407, 7.979, 10.654], [1.874, 4.094, 4.149], [3.415, 0.722, 12.905], [14.256, 7.418, 3.496], [2.563, 12.481, 5.292], [8.268, 9.802, 6.273], [8.567, 13.622, 3.466], [1.997, 7.424, 10.501]], "Sb": [[11.991, 11.428, 8.832], [10.735, 9.514, 5.383], [8.49, 8.723, 8.708], [10.671, 3.203, 8.303], [11.712, 0.905, 1.597], [9.017, 13.723, 6.182], [9.624, 6.343, 14.154], [10.668, 2.275, 3.959], [8.941, 0.245, 0.989], [8.891, 4.869, 10.457], [8.081, 7.369, 11.937], [6.424, 10.755, 0.523], [13.077, 4.773, 6.38], [14.324, 11.544, 14.088], [11.508, 12.229, 6.013], [7.368, 4.75, 0.206], [12.737, 9.516, 0.799], [11.356, 8.669, 8.153], [6.48, 3.348, 10.111], [5.504, 6.062, 12.176], [8.163, 1.679, 8.314], [14.235, 5.165, 0.002], [6.085, 11.431, 9.152], [3.797, 6.937, 14.385]], "Se": [[0.937, 8.837, 8.874], [1.857, 13.22, 3.114], [1.724, 1.902, 5.703], [2.255, 4.664, 8.12], [7.656, 14.321, 12.028], [5.913, 5.4, 7.683], [2.235, 10.37, 0.578], [14.272, 1.978, 8.967], [2.287, 10.082, 5.583], [5.129, 2.075, 13.955], [0.901, 8.183, 12.507], [1.492, 6.563, 2.259], [4.087, 10.11, 11.72], [9.076, 8.156, 1.275], [5.325, 7.112, 1.914], [13.377, 5.79, 10.039], [4.211, 13.172, 12.607], [8.746, 2.92, 13.554], [11.987, 12.713, 12.915], [3.074, 1.808, 10.785], [3.481, 6.651, 5.294], [11.275, 1.049, 10.539]], "Te": [[12.38, 3.295, 13.57], [2.138, 4.262, 13.71], [9.569, 4.972, 6.316], [3.436, 12.377, 8.702], [1.283, 0.588, 14.48], [0.419, 13.186, 10.592], [14.388, 7.203, 6.049], [8.493, 10.96, 13.003], [11.69, 8.594, 12.26], [8.286, 4.419, 2.822], [5.052, 10.792, 3.213], [0.34, 13.174, 6.601], [12.384, 13.126, 2.957], [7.016, 8.108, 4.758], [4.192, 3.15, 3.028], [8.752, 11.023, 2.891], [12.123, 6.144, 2.474], [12.159, 1.275, 6.204], [0.054, 2.916, 2.413], [5.954, 14.328, 3.423], [14.073, 9.969, 3.292], [4.936, 0.802, 6.996], [9.389, 12.046, 9.644]]}}, "structure_relaxed_by_dft": {"cubic_cell_side_angstrom": 14.651, "positions_angstrom": {"Ge": [[2.768, 9.897, 7.895], [5.335, 13.25, 0.276], [7.045, 11.93, 6.658], [6.122, 2.013, 4.991], [12.718, 3.929, 3.827], [13.054, 14.419, 11.637], [14.348, 0.496, 4.808], [3.451, 12.145, 1.655], [4.222, 9.582, 14.042], [0.649, 3.179, 7.207], [10.973, 11.564, 1.441], [9.496, 6.909, 3.469], [9.835, 12.76, 14.294], [4.972, 8.964, 8.444], [8.301, 6.266, 8.305], [14.301, 1.574, 12.766], [1.246, 3.008, 11.473], [1.097, 5.084, 10.105], [14.127, 10.081, 11.655], [13.517, 6.679, 12.377], [9.167, 0.205, 10.113], [6.928, 2.015, 12.373], [1.497, 0.172, 8.716], [3.278, 8.313, 3.21], [4.984, 13.101, 5.7], [5.475, 5.439, 3.873], [5.45, 7.456, 6.542], [4.409, 7.937, 10.644], [1.731, 4.043, 4.145], [3.512, 0.66, 12.93], [14.277, 7.384, 3.441], [2.51, 12.465, 5.303], [8.366, 9.827, 6.301], [8.486, 13.68, 3.501], [2.011, 7.37, 10.486]], "Sb": [[11.975, 11.748, 8.803], [10.866, 9.565, 5.443], [8.545, 8.902, 8.822], [10.922, 3.465, 8.444], [11.454, 1.094, 1.686], [8.974, 13.794, 6.219], [9.615, 6.377, 14.207], [10.535, 2.36, 4.203], [8.766, 0.239, 1.043], [8.913, 5.025, 10.598], [8.046, 7.477, 12.068], [6.394, 10.695, 0.59], [13.303, 4.694, 6.338], [14.336, 11.531, 14.081], [11.499, 12.349, 5.972], [7.393, 4.728, 0.236], [12.642, 9.571, 0.74], [11.433, 8.883, 8.293], [6.518, 3.48, 10.171], [5.524, 6.073, 12.267], [8.318, 2.026, 8.299], [14.238, 5.069, 0.02], [6.097, 11.35, 9.16], [3.776, 6.966, 14.44]], "Se": [[0.902, 8.784, 8.883], [1.806, 13.218, 3.134], [1.737, 1.732, 5.657], [2.312, 4.626, 8.101], [7.575, 14.439, 11.853], [6.17, 5.426, 7.519], [2.182, 10.314, 0.56], [14.344, 1.9, 8.981], [2.163, 10.051, 5.577], [5.185, 2.034, 14.034], [0.938, 8.102, 12.553], [1.46, 6.381, 2.306], [4.058, 10.075, 11.682], [9.062, 8.157, 1.344], [5.326, 7.141, 1.92], [13.454, 5.752, 10.071], [4.299, 13.117, 12.662], [8.784, 2.891, 13.627], [11.983, 12.607, 12.808], [3.161, 1.71, 10.798], [3.555, 6.697, 5.29], [11.294, 1.153, 10.701]], "Te": [[12.446, 3.221, 13.507], [2.103, 4.271, 13.638], [10.108, 5.505, 6.579], [3.417, 12.294, 8.769], [1.372, 0.539, 14.474], [0.435, 13.18, 10.603], [14.416, 7.227, 6.001], [8.384, 11.032, 13.034], [11.747, 8.662, 12.174], [8.38, 4.401, 2.846], [4.967, 10.777, 3.33], [0.29, 13.116, 6.626], [12.524, 13.319, 2.621], [7.068, 8.241, 4.67], [4.152, 3.184, 3.14], [8.872, 11.091, 2.961], [12.137, 6.115, 2.462], [12.11, 1.333, 6.381], [14.64, 2.763, 2.412], [5.849, 14.335, 3.482], [14.129, 9.939, 3.158], [5.025, 0.713, 7.096], [9.36, 12.289, 9.649]]}}, "run_times": ["melt and quench on a learned NEP in LAMMPS, and an anneal on PET-MAD-S 1.6, 6 runs (96 to 104 atoms): 788 to 988 s each on 4 vCPUs (AMD EPYC, Intel Xeon).", "r²SCAN+rVV10 relaxation in VASP, 6 runs (96 to 104 atoms): 399 to 1,199 s each on 16 vCPUs (AMD EPYC, Intel Xeon).", "r²SCAN response to a field in VASP, 3 runs (96 to 104 atoms): 2,030 to 2,713 s each on 16 vCPUs (AMD EPYC, Intel Xeon).", "r²SCAN+rVV10 force constants in VASP, 3 runs (96 to 104 atoms): 358 to 571 s each on 16 vCPUs (AMD EPYC, Intel Xeon).", "r²SCAN+rVV10 elastic constants in VASP, 6 runs (96 to 104 atoms): 617 to 1,210 s each on 16 vCPUs (AMD EPYC, Intel Xeon).", "HSE06 levels in VASP, 4 runs (96 to 104 atoms): 166 to 254 s each on 16 vCPUs (AMD EPYC, Intel Xeon).", "r²SCAN optical spectrum in VASP, 4 runs (96 to 104 atoms): 317 to 740 s each on 16 vCPUs (AMD EPYC, Intel Xeon).", "r²SCAN response to a field in VASP, with no result: 3,536 s on 16 vCPUs (Intel Xeon)."]}